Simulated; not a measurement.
{"film": "amorphous Ga–Zn oxide (Ga:Zn = 1:5)", "defect": "one added F", "method": "Plane-wave PAW DFT in our DFT code, at the one k-point (¼, ¼, ¼) and at the film's own fixed lattice. r²SCAN found the structures, with the middle of a smooth cutoff at 330 eV in the searches and then at 540 eV. HSE06, DD-PBE0 and HISS are single points at those structures, at 510 eV. DD-PBE0 has 1/ε∞ = 0.288 of exact exchange, by the film's calculated ε∞, and HISS is a double range-separated hybrid. An even number of electrons was relaxed without spin, and then tested for a lower magnetic state in r²SCAN, but not in the hybrids. \"HSE06, relaxed\" is no single point, but has each structure converged again in HSE06. At each charge DFT relaxed starting structures about the site. Where a first round of those gave a form of the wanted sort, with an even number of electrons, a learned potential proposed more. The lowest form of that sort was taken, which needn't be the lowest in the cell. Where hops were searched, it then settled, step by step, into any lower minimum that it reaches with its charge kept, either over less than 0.2 eV or, if that minimum is no hop away, by a way no higher than its lowest hop. The film wasn't annealed about it. Only the ion F⁻ was searched, between the film's atoms or in the place of an O that it pushes out. The first starts lay within about 3.5 Å of the chosen O, and were followed wherever they relaxed to. A formation energy has the Fermi level at the same method's conduction edge, counts F from ½F₂ at rest, and has Kumagai and Oba's correction for a charge's images. A site that has no such form, as one that traps nothing, has no value. Two sites that lead to one form count once. Each quantity is over the sites that have it in all the methods shown, if there are at least four, and a method that lacks over a fifth of its sites isn't shown. Any groups are by the metals about the defect's anion, or for a level or a filling about the O that was taken out.", "film's_making": "The film is modelled by 7 cubic, periodic and stoichiometric cells of 150 atoms, with no surface and no hydrogen of their own. A learned potential cooled each from a melt, at 30 K/ps from 1,900 to 700 K, at no pressure. Most compositions were cooled more slowly, but those like this one then tend to crystallise. 1 more of this film's cells was dropped for beginning to crystallise. r²SCAN relaxed the cells to zero pressure, though a cube keeps a shear stress of about 1 GPa, and aged them: it put a vacancy (neutral, and +2) or a proton at each O, or a hydride beside each metal atom, relaxed, undid that and relaxed again, and kept any form that was over 0.04 eV lower with no O–O or metal–metal bond. A wider search can still find lower ones. A sputtered or ALD film isn't made so, and its structure may differ.", "known_errors": {"levels": "At 30 sites of ten such defects in three compositions, r²SCAN's search was repeated with up to twice the starts and other random shakes. Of their 55 forms, 51 kept their energy within 0.05 eV. The other four differed by 0.3 to 0.5 eV (20 to 35% of r²SCAN's mean gap), two each way, so a search can miss a lower form. In cells four times as large, relaxed again in r²SCAN at the lower cutoff and with no new search, 55 formation energies moved by 0.13 eV, and 39 levels by 0.12 (root mean squares; both about 9% of that gap). Those of charged added O, of two holes and of two trapped electrons moved by up to 0.5. At the same structures, 16 r²SCAN levels differed in VASP by 0.04 eV, and 47 formation energies by 0.08 (root mean squares; 3 and 6% of that gap)."}, "lab_check": {"levels": "No energy or level of this defect in an amorphous film was compared with a measurement, so those and their trends with composition are unchecked. In crystals, the enthalpies of making ZnF₂ and GaF₃ from their metals' oxides and F₂, with O₂ given off, were compared with measured ones, at 298 K and with r²SCAN's harmonic modes. HSE06's were 2.5% off (0.05 eV for each F; a root mean square), within our bar of 0.2 eV, r²SCAN's and DD-PBE0's 3%, and HISS's 6%. HSE06's gap of amorphous InGaZnO₄ is 21% under measured ones, and DD-PBE0's and HISS's are 8 to 9% over."}, "density_g/cm³": 5.27, "sites": "14 in 7 cells, each an O that was chosen at random, apart from its cell's others", "of_which_had_their_hops_searched,_and_so_could_settle_lower": 14, "mean_gap_eV": {"r²SCAN": 1.33, "HSE06": 2.52, "DD-PBE0": 3.59, "HISS": 3.42, "HSE06, relaxed": 2.55}, "the formation energy at charge −1, in eV": {"sites": 14, "mean": {"r²SCAN": -3.42, "HSE06": -3.48, "DD-PBE0": -4.0, "HISS": -4.13, "HSE06, relaxed": -3.49}, "standard_deviation": {"r²SCAN": 0.24, "HSE06": 0.25, "DD-PBE0": 0.25, "HISS": 0.24, "HSE06, relaxed": 0.25}, "least": {"r²SCAN": -3.8, "HSE06": -3.88, "DD-PBE0": -4.4, "HISS": -4.53, "HSE06, relaxed": -3.88}, "most": {"r²SCAN": -3.01, "HSE06": -3.08, "DD-PBE0": -3.62, "HISS": -3.81, "HSE06, relaxed": -3.09}, "HSE06's_mean_by_the_metals": {"Zn2": "-3.44 at 5 sites", "Zn3": "-3.49 at 5 sites"}}}